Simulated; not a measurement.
{"formula": "NdCrTeO6", "space_group": "P-31c", "property": "altermagnetism and spin splitting", "method": {"name": "r²SCAN+U (U = 1 eV on Cr)", "program": "our DFT code", "known_error": "Its classing of a given order agreed with a second analysis for all 137 antiferromagnets in our tests, so it is as sure as the calculated order and structure."}, "notes": ["These values belong to the calculated collinear order, which may well not be the real one, and another order would have others.", "The class leaves out the moments of the 4f electrons that are held in the core, and so holds only while those have no order of their own.", "The values leave out spin–orbit coupling.", "The remaining notes are on the crystal's structure and ground state.", "Nd is calculated as trivalent, with its 4f electrons held in the core, so their moment and levels are left out. Its PAW file is pslibrary's, regenerated with an added f projector that was set by agreement with VASP.", "In our tests on oxides, the gap in r²SCAN with a U missed measured ones by 0.5 eV on average, and was about as often too wide as too narrow.", "The ground state's values with spin–orbit coupling are our DFT code's without it, plus the changes that VASP finds in r²SCAN+U, since our DFT code can't add it with our PAW files that hold 4f electrons in the core.", "r²SCAN+U can choose the wrong magnetic order, or give one to a crystal that really has none."], "structure": {"cell": {"a": 5.159, "c": 10.19}, "sites": [["Nd", "2b", 0, 0, 0], ["Cr", "2c", "1/3", "2/3", 0.25], ["Te", "2d", "2/3", "1/3", 0.25], ["O", "12i", 0.009, 0.373, 0.6443]], "relaxed_in": "r²SCAN+U (U = 1 eV on Cr)", "starting_structure": "a calculated one from the Materials Project"}, "values": {"is_altermagnet_without_4f_moments": false, "largest_spin_moment_within_a_sphere_without_4f_moments_μB": 2.43}, "ground_state": {"method": "r²SCAN+U", "program": "our DFT code", "energy_above_hull_meV_per_atom": 0, "magnetic_order_without_4f_moments": "antiferromagnetic"}, "notes_on_the_results": {"notes": ["In the calculated order, spins are opposed in 2/3 of the Cr–Cr pairs at 5.16 Å and in 1/3 at 5.90 Å. The real crystal's pattern can be another.", "It isn't an altermagnet, since a translation takes one spin's atoms to the other's, which makes the two spins' bands the same at every k-point. None of the orders that were searched is one."]}}